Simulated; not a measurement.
{"formula": "SrCoTaO5", "space_group": "C2/c", "property": "band gap and magnetic moments under pressure", "method": {"name": "r²SCAN+U (U = 2.3 eV on Co), from cells of slightly less and more volume with the shape and atoms relaxed, at 0 K", "program": "dft", "known_error": "In our tests of r²SCAN on nine mostly stiff crystals without moments, the gap's dE/d ln V was on average 1.0 eV from the measured one and its dE/dP 7 meV per GPa, though a soft crystal's error per GPa can be many times that, and those tests say nothing of a magnet's slopes."}, "notes": ["The slopes leave out spin–orbit coupling, which can change them.", "The remaining notes are on the crystal's structure and ground state.", "In our tests on oxides, the gap in r²SCAN with a U missed measured ones by 0.5 eV on average, and was about as often too wide as too narrow.", "r²SCAN+U can choose the wrong magnetic order, or give one to a crystal that really has none."], "caution": "Some of these results are doubtful; see the notes after them.", "structure": {"cell": {"a": 6.72, "b": 9.374, "c": 7.455, "beta": 112.1}, "sites": [["Sr", "4e", 0, 0.3294, 0.25], ["Co", "4e", 0, 0.6808, 0.25], ["Ta", "4a", 0, 0, 0], ["O", "4e", 0, 0.0636, 0.25], ["O", "8f", 0.09, 0.1974, 0.5977], ["O", "8f", 0.1918, 0.4459, 0.9189]], "relaxed_in": "r²SCAN+U (U = 2.3 eV on Co)", "starting_structure": "a calculated one from the Alexandria database"}, "values": {"gap_slope_with_pressure_meV_per_GPa": 8.4, "gap_slope_with_log_volume_eV": -0.86, "least_direct_gap_slope_with_log_volume_eV": -0.39, "log_moment_slope_with_log_volume": 0.01, "hydrostatic_bulk_modulus_GPa": 103}, "ground_state": {"method": "r²SCAN+U", "program": "dft", "energy_above_hull_meV_per_atom": 70, "band_gap_eV": 1.56, "band_gap_with_spin_orbit_eV": 1.56, "magnetic_order": "antiferromagnetic"}, "notes_on_the_results": {"notes": ["With 2% less and more volume (steps of 0.02 in ln V), and the shape and atoms relaxed, in the same magnetic order, the pressure changes by +2.14 and −1.96 GPa, which is a bulk modulus of 103 GPa. Each 1% of volume changes a by 0.71%, b by 0.19% and c by 0.35%, and the angles too.", "The r²SCAN+U gap changes by +17 meV when squeezed and by −18 meV when stretched, so dE/d ln V is −0.86 eV and dE/dP is 8.4 meV per GPa.", "The least direct gap changes by +9 meV when squeezed and by −6 meV when stretched, so its dE/d ln V is −0.39 eV and its dE/dP is 3.8 meV per GPa.", "The integral of the spin density's size, which is 0.49 μB per atom, changes by −0.03% when squeezed and by +0.02% when stretched, so d ln m/d ln V is 0.01.", "In this method a strain lowers the structure's energy, so it is mechanically unstable, and these results are for it with its symmetry kept.", "A slope of under 1 eV in the volume is within the method's error, so even its sign is unsure."]}, "run_times": {"this_property": ["r²SCAN+U relaxation in a fixed cell, 7 runs (32 atoms, 90 k-points, spin-polarised): from 88 s (2 steps) to 2.2 min (4 steps) on 16 vCPUs (AMD EPYC), summing to 13 min.", "r²SCAN+U single point with band energies, 3 runs (32 atoms, 90 k-points, spin-polarised): from 50 s (bands at 39 k-points) to 70 s (bands at 37 k-points) on 16 vCPUs (AMD EPYC), summing to 2.9 min.", "Together these used 4.2 vCPU-hours."]}}